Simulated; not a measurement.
{"formula": "RhTe2", "space_group": "Pa-3", "property": "orbital make-up of the electronic states", "method": {"name": "r²SCAN, with Löwdin's projections of the states", "program": "our DFT code", "known_error": "In our tests on 61 crystals, our DFT code and VASP agreed within 0.05 eV on a centre and 1 point on a share nine times in ten, but another choice of orbitals often changes a share by 10 to 60% of itself, and typically moves a centre by 0.1 eV, or by 0.3 for an early metal's d and 0.7 for a metal's p."}, "notes": ["Our DFT code projects the states on free atoms' orbitals, made orthogonal by Löwdin's method, and our own script averages over energy, so counts and shares are approximate.", "A shell's centre is the mean energy of the middle 80% of its filled states, over all its element's atoms, and its marks are the means around their 10% and 90% points. Its count includes its share of the bonds, so a formally empty shell has one too.", "Energies are from the Fermi level, and states are counted down to −12 eV, or −17 for Te 5s and Te 5p. A shell may have gaps between its marks, so its centre is a mean and needn't be a level. Weight in a distant band can pull a mark far out, and the centre too.", "Densities of states are of both spins, and are converged to about 5%, except beside narrow peaks and in dips. Those at the Fermi level are averaged over about 0.1 eV, so beside a steep edge they take in its tail.", "The rest of the states lies in shells that aren't named, such as most elements' outer s, or in no orbital, as between the atoms. Most metals' empty p shells aren't projected on, so their neighbours' counts and shares take in part of that weight.", "These states are calculated without spin–orbit coupling, which would split Te 5p.", "The remaining notes are on the crystal's structure and ground state.", "A real form can lie above another if it is made at high pressure or temperature. DFT can also misrank two forms, as r²SCAN puts rutile above anatase, and hcp Co above bcc."], "structure": {"cell": {"a": 6.499}, "sites": [["Rh", "4a", 0, 0, 0], ["Te", "8c", 0.3687, 0.3687, 0.3687]], "relaxed_in": "r²SCAN", "starting_structure": "a measured one from the Crystallography Open Database"}, "values": {"filled_shells": {"Rh 4d": {"electrons_per_atom": 8.3, "centre_eV": -3.11, "lower_mark_eV": -5.3, "upper_mark_eV": -1.6}, "Te 5s": {"electrons_per_atom": 1.8, "centre_eV": -12.34, "lower_mark_eV": -13.7, "upper_mark_eV": -7.9}, "Te 5p": {"electrons_per_atom": 4.0, "centre_eV": -4.24, "lower_mark_eV": -6.7, "upper_mark_eV": -1.6}}, "states_at_the_fermi_level_per_eV_per_atom": 0.66, "mean_states_per_eV_per_atom_in_ranges_from_the_fermi_level": {"−1.5 to 0 eV": 0.23, "−0.3 to 0 eV": 0.72, "0 to 0.3 eV": 0.66, "0 to 1.5 eV": 0.62}, "shares_at_the_fermi_level_percent": {"Te 5p": 46, "Rh 4d": 43, "Te 5s": 8, "the rest": 4}, "states_at_the_fermi_level_per_eV_per_atom_of_its_element": {"Rh 4d": 0.84, "Te 5s": 0.075, "Te 5p": 0.45}}, "ground_state": {"method": "r²SCAN", "program": "our DFT code", "energy_above_hull_meV_per_atom": 37, "magnetic_order": "none"}, "notes_on_the_results": {"notes": ["Within 1.5 eV of the Fermi level the density of states, per eV and atom and averaged over about 0.1 eV, is highest (0.79) at +0.85 eV. Unaveraged, it is under 0.002, as in a gap or a very light band, from about −1.43 to −1.08 eV.", "The remaining notes are on the crystal's structure and ground state.", "The crystal lies 37 meV per atom above another structure of this formula, one built by analogy with a form of IrTe₂, in space group C2/m."]}, "run_times": {"this_property": ["Our DFT code, r²SCAN single point with density of states (12 atoms, 6×6×6 k-mesh, 10×10×10 k-mesh for the density of states): 19 s on 16 vCPUs (AMD EPYC)."]}}